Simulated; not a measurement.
{"formula": "Y4CuO7", "space_group": "C2/m", "property": "Raman spectrum", "method": {"name": "harmonic modes at Γ, from force constants by displacements in r²SCAN", "program": "The DFT code, with our own scripts for the modes and their symmetries", "known_error": "In our tests on 11 magnets with a gap, ten of them with a U, half of 62 measured Raman lines were met within 1.2%, and nine in ten within 3.8%."}, "notes": ["Only a few kinds of bond are examined in naming a mode's motion, so it may also stretch others.", "The magnetic order has less symmetry than the atoms, and the modes are averaged over its domains, so any splitting that it causes is left out.", "Scattering by magnons is left out.", "Wavevectors q are in the reciprocal axes of the conventional cell.", "The remaining notes are on the crystal's structure and ground state.", "r²SCAN can choose the wrong magnetic order, or give one to a crystal that really has none."], "caution": "Some of these results are doubtful; see the notes after them.", "values": {"lines_allowed_by_symmetry": 15, "strongest_line_cm-1": null, "strongest_line_percent_of_area": null, "strongest_line_efficiency_1e-9_per_cm_per_sr": null, "total_efficiency_1e-9_per_cm_per_sr": null, "lines": [{"frequency_cm-1": 114, "symmetry": "Ag", "kinetic_energy_and_motion": "Y 94%"}, {"frequency_cm-1": 119, "symmetry": "Bg", "kinetic_energy_and_motion": "Y 87%"}, {"frequency_cm-1": 158, "symmetry": "Bg", "kinetic_energy_and_motion": "Y 96%"}, {"frequency_cm-1": 182, "symmetry": "Ag", "kinetic_energy_and_motion": "Y 93%"}, {"frequency_cm-1": 210, "symmetry": "Ag", "kinetic_energy_and_motion": "Y 57%, O 43%"}, {"frequency_cm-1": 245, "symmetry": "Ag", "kinetic_energy_and_motion": "Y 71%, O 29%"}, {"frequency_cm-1": 267, "symmetry": "Ag", "kinetic_energy_and_motion": "Y 54%, O 46%"}, {"frequency_cm-1": 274, "symmetry": "Bg", "kinetic_energy_and_motion": "O 93%"}, {"frequency_cm-1": 366, "symmetry": "Ag", "kinetic_energy_and_motion": "O 83%, Y 17%"}, {"frequency_cm-1": 383, "symmetry": "Ag", "kinetic_energy_and_motion": "O 93%"}, {"frequency_cm-1": 418, "symmetry": "Bg", "kinetic_energy_and_motion": "O 92%"}, {"frequency_cm-1": 508, "symmetry": "Ag", "kinetic_energy_and_motion": "O 99%"}, {"frequency_cm-1": 510, "symmetry": "Bg", "kinetic_energy_and_motion": "O 98%"}, {"frequency_cm-1": 543, "symmetry": "Ag", "kinetic_energy_and_motion": "O 99%; stretches Cu–O"}, {"frequency_cm-1": 580, "symmetry": "Ag", "kinetic_energy_and_motion": "O 95%"}], "optical_modes_by_where_symmetry_allows_them": {"Raman": "10Ag + 5Bg", "infrared": "6Au + 12Bu"}}, "structure": {"cell": {"a": 12.511, "b": 3.842, "c": 8.905, "beta": 133.77}, "sites": [["Y", "4i", 0.2531, 0, 0.8446], ["Y", "4i", 0.4134, 0, 0.6044], ["Cu", "2a", 0, 0, 0], ["O", "2b", 0, 0.5, 0], ["O", "4i", 0.0899, 0, 0.8917], ["O", "4i", 0.2056, 0, 0.5575], ["O", "4i", 0.3664, 0, 0.3026]], "relaxed_in": "r²SCAN", "starting_structure": "a calculated one from the Alexandria database"}, "ground_state": {"method": "r²SCAN", "program": "dft", "energy_above_hull_meV_per_atom": 59, "magnetic_order": "antiferromagnetic"}, "notes_on_the_results": {"notes": ["The lines' areas aren't calculated. The DFT code gives a magnet's only in a GGA, and in PBEsol without a U this one doesn't keep its moments.", "Its harmonic spectrum, by frozen waves, has a mode of 132i cm⁻¹ at q = (1/2, 1/2, 1/2), so the crystal may distort at 0 K, and all of this is for the undistorted structure.", "The remaining notes are on the crystal's structure and ground state.", "Without a U, the gap in r²SCAN of a compound with moments on an open d shell can be several times too narrow."]}, "run_times": {"this_property": ["r²SCAN finite-difference Γ-point phonons with their ground state (24 atoms, 84 k-points, spin-polarised): 76 min on 16 vCPUs (AMD EPYC).", "PBEsol single point (24 atoms, 36 k-points, spin-polarised): 11 s on 16 vCPUs (AMD EPYC).", "Together these used 20 vCPU-hours."]}}